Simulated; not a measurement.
{"material": "amorphous Cu₅₀Mo₅₀", "nominal_atomic_percent": {"Cu": 50.0, "Mo": 50.0}, "how_its_cells_were_made": "The learned potential PET-MAD-S 1.6 cooled 6 melts of about 100 atoms (starting temperature 1700 to 1900 K) at 14 to 45 K/ps, with its pressure corrected to DFT's, to 45% of their starting temperature, and then to 300 K in a few ps. VASP, in r²SCAN at one k-point, without spin, then relaxed each glass's atoms and volume at 0 K. So fast a quench leaves more disorder than a real glass has, and the composition may really crystallise or unmix.", "caution": "Some of these results are doubtful; see the notes after them.", "cell": "Number 5 of 6. One cell's values scatter about the glass's.", "atoms_in_the_cell": {"Cu": 50, "Mo": 50}, "structure": {"method": "A learned potential's quench, relaxed in r²SCAN by VASP.", "cubic_cell_side_angstrom": 11.173, "positions_angstrom": {"Cu": [[0.01, 9.02, 7.62], [8.65, 5.5, 1.39], [4.05, 7.56, 0.7], [6.83, 1.85, 6.23], [3.71, 6.24, 2.83], [1.77, 11.09, 6.33], [4.83, 3.07, 5.54], [1.75, 5.51, 7.81], [2.78, 3.18, 6.91], [9.08, 7.63, 8.22], [8.95, 10.09, 7.91], [6.69, 6.78, 8.13], [10.46, 5.01, 7.92], [4.19, 0.88, 6.19], [4.3, 7.05, 5.14], [3.07, 9.09, 5.8], [6.96, 5.07, 10.91], [9.89, 5.06, 10.44], [10.83, 6.89, 6.38], [1.96, 6.86, 5.65], [8.91, 1.26, 7.22], [7.73, 5.43, 3.72], [4.26, 8.88, 9.71], [6.61, 7.5, 4.59], [5.39, 9.84, 5.57], [5.82, 0.96, 4.25], [10.29, 10.74, 5.97], [8.22, 5.1, 8.76], [3.46, 6.52, 9.46], [10.98, 5.04, 1.73], [6.92, 3.12, 4.16], [4.02, 10.31, 7.74], [2.42, 1.3, 8.38], [10.04, 5.55, 4.08], [2.31, 7.9, 7.83], [6.59, 4.01, 1.92], [7.18, 8.62, 6.74], [0.09, 6.94, 9.06], [9.82, 2.91, 8.87], [0.95, 3.17, 8.66], [7.76, 10.73, 5.67], [4.8, 8.02, 7.42], [4.16, 5.47, 7.05], [1.91, 10.11, 8.69], [5.45, 5.12, 4.12], [0.58, 8.94, 5.34], [1.16, 5.91, 3.6], [9.14, 8.51, 5.25], [5.63, 4.77, 9.02], [5.66, 6.98, 10.27]], "Mo": [[2.85, 2.46, 11.12], [1.74, 6.87, 1.27], [1.07, 0.42, 10.67], [0.21, 3.02, 3.55], [10.49, 7.31, 0.48], [4.82, 0.51, 1.71], [2.17, 8.53, 3.36], [9.44, 10.35, 3.4], [1.75, 8.36, 10.47], [6.2, 6.63, 1.78], [0.03, 2.91, 0.25], [3.95, 0.16, 10.23], [7.31, 2.69, 8.66], [11.07, 0.51, 8.42], [2.99, 4.58, 4.69], [6.9, 9.98, 3.34], [9.22, 0.72, 10.3], [8.25, 7.81, 2.55], [4.21, 4.91, 0.5], [0.38, 9.78, 1.43], [3.5, 10.95, 3.86], [5.55, 2.72, 11.06], [10.83, 7.96, 3.09], [10.47, 9.35, 10.09], [8.39, 6.14, 6.15], [9.05, 1.48, 4.46], [10.2, 1.08, 1.7], [2.22, 4.02, 2.05], [8.34, 2.96, 0.0], [0.68, 11.11, 3.83], [7.41, 1.01, 1.86], [9.01, 3.73, 5.89], [1.39, 5.1, 10.58], [6.06, 9.29, 0.73], [6.65, 0.47, 10.48], [4.67, 8.77, 3.06], [0.16, 2.0, 6.2], [4.4, 2.85, 2.76], [8.66, 9.88, 0.79], [8.12, 7.46, 10.81], [2.44, 2.11, 4.56], [7.09, 9.17, 9.4], [3.31, 4.01, 9.26], [0.62, 4.38, 5.78], [9.05, 3.28, 2.64], [3.05, 9.88, 0.99], [6.65, 4.51, 6.62], [6.41, 11.14, 7.97], [1.86, 1.2, 1.97], [4.94, 2.03, 8.5]]}}, "density": {"method": "The volume that VASP's r²SCAN gave after the learned potential's quench.", "known_error": "Against 31 measured amorphous metals it was 3% high on average, and its root-mean-square error in a change was 9%.", "g_per_cm3": 9.49}, "resistivity": {"method": "Calculated by the Kubo–Greenwood formula, in r²SCAN without spin, by our plane-wave PAW DFT code, at 500 eV on a shifted 3×3×3 mesh. The formula's delta function is broadened to a half-width of 0.1 eV at 1/e of its height. The conductivity is averaged over the axes. The structure is VASP's relaxed one, with no thermal motion, so the temperature enters only by the Fermi function. Spin–orbit coupling, localisation beyond the cell, and a real sample's impurities, voids and surfaces are left out.", "known_error": "It narrowly missed our bar on 93 measured amorphous metals with under 40% of Mn, Fe and Co. It was about 10% low on average, and the root-mean-square error of the logarithm was 26% (32% among films), against 53% for one constant. By a split made afterwards, the 71 that are based on transition metals give 21% against 28%, with 83% of clearly different pairs in the right order, where our bar is 85%. All ten that measure over 300 µΩ cm came out at 0.4 to 0.7 of that. Only one of the 93 held nitrogen, and none was a boride or phosphide of an early transition metal.", "cautions": ["Some of these results are doubtful; see the notes after them."], "at_300_k_microohm_cm": 134.0, "at_other_broadenings_microohm_cm": {"0.05 eV": 151.0, "0.2 eV": 121.0, "0.4 eV": 117.0}, "notes_on_the_results": {"cautions": ["In this cell, Bragg reflections are stronger than in most of our glasses, and such partial order can lower the resistivity.", "Among the checked alloys that were calculated at 100 to 200 µΩ cm, one constant did as well as this method (22%), so a small difference from another such alloy may not be real."]}}, "density_of_states": {"method": "Our sums over the same levels, in r²SCAN without spin, by our plane-wave PAW DFT code, each broadened by exp(−x²/s²) with s = 0.15 eV, and counting both spins.", "known_error": "It wasn't checked against measurements. A measured Sommerfeld coefficient is larger than the bare one, by the electrons' coupling to vibrations and spins.", "at_the_fermi_level_per_ev_and_atom": 0.61}, "notes_on_the_results": {"caution": ["Some or all of this alloy's cells have partly unmixed, into domains about as wide as a cell. So the values can depend on the cell's size, and needn't be a uniform glass's."]}, "run_times": ["r²SCAN ground state and Kubo–Greenwood sums in our DFT code (100 atoms): 260 s on 16 vCPUs (AMD EPYC)."]}